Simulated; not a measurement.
{"formula": "Zr6RuTe2", "space_group": "P-62m", "property": "phonon-limited electrical resistivity", "method": {"name": "Harmonic phonons and their coupling to the electrons by linear response in PBEsol, with spin–orbit coupling, and then the Boltzmann equation, whose result our own script scales to the converged plasma energy", "program": "dft", "known_error": "In our tests on 16 heavy metals it gave 0.6 to 1.3 times the measured resistivities, and typically 0.85 times."}, "notes": ["The mesh of phonons stands for a supercell 14 Å wide. The electrons' smearing of 0.4 eV, with which the phonons were calculated, can hide a weak charge-density wave. For the sums over the Fermi surface, the phonons and their coupling were interpolated onto a much denser mesh.", "The resistivity that is given without an axis is the inverse of the conductivity's mean over directions, the mean free path is a mean too, and the plasma energy a root mean square.", "In our tests on 19 superconductors, which were without spin–orbit coupling, λ in PBEsol missed the value inferred from experiment by a factor of 1.4 on average.", "It's in PBEsol since we don't run r²SCAN's linear response with spin–orbit coupling."], "caution": "Some of these results are doubtful; see the notes after them.", "values": {"resistivity_300K_microohm_cm": 56, "resistivity_by_axis_300K_microohm_cm": {"a": 130, "c": 26}, "resistivity_rise_300K_percent_per_K": 0.35, "resistivity_77K_microohm_cm": 9.8, "resistivity_of_8nm_wire_along_best_of_three_axes_300K_microohm_cm": 30, "current_weighted_mean_free_path_300K_nm": 3.2, "drude_lifetime_300K_fs": 7.4, "electronic_thermal_conductivity_by_wiedemann_franz_300K_W_per_m_K": 13, "plasma_energy_eV": 3.4, "plasma_energy_by_axis_eV": {"a": 2.1, "c": 5.1}, "root_mean_square_fermi_speed_1e6_m_per_s": 0.35, "states_of_both_spins_at_fermi_level_per_eV_per_atom": 0.76, "electron_phonon_coupling_lambda": 0.57, "transport_electron_phonon_coupling": 0.62, "phonon_energy_below_which_half_of_the_transport_coupling_lies_meV": 14, "phonon_energy_below_which_half_of_the_resistivity_at_77K_lies_meV": 12}, "structure": {"cell": {"a": 7.881, "c": 3.629}, "sites": [["Zr", "3f", 0.4063, 0, 0], ["Zr", "3g", 0.753, 0, 0.5], ["Ru", "1a", 0, 0, 0], ["Te", "2d", "1/3", "2/3", 0.5]], "relaxed_in": "r²SCAN", "starting_structure": "a calculated one from the Materials Cloud three-dimensional crystals database, as copied in the data set Massive Atomic Diversity"}, "ground_state": {"method": "r²SCAN", "program": "dft", "energy_above_hull_meV_per_atom": 1, "magnetic_order": "none"}, "notes_on_the_results": {"notes": ["The values aren't for the structure given, but for the one to which it relaxes again in PBEsol without spin–orbit coupling, where its volume is 3.3% smaller.", "In μΩ cm, the resistivity is 1207 times the transport coupling, λ_tr, over the square of the plasma energy in eV, times 0.97 for how fully 300 K excites the phonons, and times 0.91 for the rest: the current favours the states that scatter least, and the bands change within kT of the Fermi level. The rise with temperature and the value at 77 K are by Ziman's formula, which at 77 K lay 10 to 80% above the full Boltzmann equation in our tests.", "The wire is a square one along c, the best of three directions at right angles, whose walls scatter every electron diffusely. Wires in other directions may differ: in our two tests on cubic metals, they gave up to 7% more in NiAl, and about twice as much in ReO₃.", "The mean free path isn't scaled to the converged plasma energy, and its convergence with the mesh for the Fermi surface wasn't checked. With an eighth of the points on the mesh for the Fermi surface, the resistivity comes out 2% higher, and changes by up to 3% along single directions, and the wire's differs by 3%. The density of states on the mesh for the Fermi surface is 8% above the converged one, so λ is probably about as much too high. The figure that is given for the states at the Fermi level is the converged one, and not the mesh's. There were 2 runs, in which the phonons' mesh, the k-points and the Fermi surface's mesh stood for supercells of the following widths. At 14, 29 and 86 Å, the Fermi surface wasn't well resolved, and λ was 0.57. The run at 14, 29 and 115 Å gave this result. The phonons' own mesh wasn't refined."]}, "run_times": {"this_property": ["PBEsol single point, 2 runs (9 atoms): 7 s (63 k-points) and 18 s (686 k-points) on 4 vCPUs (AMD EPYC).", "PBEsol relaxation (9 atoms, 250 k-points, 5 steps): 19 s on 4 vCPUs (AMD EPYC).", "PBEsol+SOC DFPT electron–phonon coupling with its ground state, Boltzmann resistivity and Eliashberg equations, 2 runs (9 atoms, 128 k-points, 16-point q-mesh): 36 min (3,456-point fine k- and q-mesh) and 43 min (8,192-point fine k- and q-mesh) on 60 vCPUs (Intel Xeon).", "Together these used 79 vCPU-hours."]}}